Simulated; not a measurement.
{"case": "Te in place of Ge or Si at the interface of PtSi(110) on Si₀.₅Ge₀.₅(111)", "method": "The results below are calculated by density functional theory, and not measured. Each follows the name of its functional. The learned potential PET-MAD relaxed 364 starting structures. From its lowest and displacements of the best, r²SCAN in our DFT code (PAW, 500 eV, Gaussian smearing of 0.1 eV) relaxed 36 to 0.02 eV/Å on a shifted 3×2 k-mesh, and gave the listed sites' values on 6×4. The slab has a dipole correction. Its two ends are held, at the distance that PET-MAD's relaxation or else the clean cell gave, unless r²SCAN's stress across it was over 0.3 GPa and so reset that. HSE06, also in our DFT code, ran on the whole cell at r²SCAN's structures. Its value is its difference from r²SCAN on 3×2, added to r²SCAN's. Taking that on 2×1 instead moves the energies and shifts that are given by up to 0.11 eV. For 5 of HSE06's sites our DFT code warned that a state with a gap or unpaired electrons might lie lower, which wasn't pursued. Band edges are the bulk crystal's in the same functional, placed in the cell by the potential at its atoms. For the lower density, only each region's lowest site, and any undistorted rival of a distorted one, were relaxed again by r²SCAN in a wider cell, with spin where they had it and values on 3×3. The meshes leave a change of under about 0.03 eV between the densities unresolved. A site has spin only where a moment is given. Nothing has spin–orbit coupling.", "check_against_measurements": "This method failed its check against measurements: r²SCAN missed 14 segregation and partition energies at silicides and germanides by 0.46 eV (root mean square), against 0.28 eV for guessing zero, though nearly all of those rest on one study each and about half weren't at equilibrium. Its shifts at the lowest site missed 22 measured changes in the effective barrier, mostly at unknown densities of dopant, by 0.26 eV, against 0.29 eV for guessing no change, and had the right sign for only 11 of the 15 that were 0.1 eV or more. No measurement tested the segregation energy from the semiconductor's interior, which site is lowest, the barriers themselves, or any value in HSE06 or at the lower density.", "numerical_checks": "In 24 cases at contacts, r²SCAN single points in VASP came within 0.08 eV of our DFT code's for one segregation energy each and any shift, and a finer k-mesh moved those by up to 0.04 eV. A longer search found no lower site for that energy but for a form of Se in Si that only a dense sheet can take. A slab thinner by a fifth moved four dopants' energies at one contact by up to 0.07 eV from the semiconductor's interior and 0.13 eV from the metal's.", "limits": "This is one ordered interface at 0 K, with one dopant atom in each cell. It has no steps, dislocations, vacancies, clusters or second phases, which can dominate a real sample, and nothing tests whether so much of the dopant would dissolve.", "interface": "Calculated figures here are r²SCAN's, unless another method is named. PtSi (MnP type, space group Pnma, with a = 5.61, b = 3.61 and c = 5.95 Å before straining) is laid with its (110) face on Si₀.₅Ge₀.₅(111), and its [0 0 1] direction along the semiconductor's [0 1 −1]. The semiconductor has r²SCAN's own lattice, and the contact is strained to fit it, by −1.0% along that direction and +1.8% across it. This orientation was picked because it fits a small cell, and needn't be the one in which a real film grows. The SiGe is an ordered stand-in for the random alloy, in which every atom has two Si and two Ge neighbours. The Si₀.₅Ge₀.₅ ends in a plane of 3 Ge and 3 Si. The next plane has 3 Si, and the one over it 2 Pt and 1 Si. At the interface, 3 Si lie off the contact's own sites, and are counted with it. The bonds from the semiconductor to the contact, up to 1.2 times the sum of the covalent radii, are 2 Ge–Si of 2.42 to 2.43 Å, 2 Si–Si of 2.32 to 2.33 Å, 1 Si–Pt of 2.40 Å and 1 Ge–Pt of 2.54 Å. The slab has 30 Å of the semiconductor under 16 Å of the contact. The contact's far face is held on the strained crystal's sites, and is bare. Hydrogen closes every bond of the semiconductor's far face. In r²SCAN the Fermi level lies in or close to the valence band, so carriers bend the bands, by 0.10 eV between a depth of 8 Å and where the barrier is read. The learned potential PET-MAD searched over where each crystal ends and how the two lie, with single atoms of Pt and Si added or removed, and r²SCAN relaxed 10 of its lowest structures. The lowest of those was taken. Short anneals with that potential then found no lower arrangement of the same atoms. The search may have missed a lower structure, and kept only abrupt ones, so any mixing or further reaction of the two crystals is left out. The structure wasn't compared with a measured one.", "definitions": "The segregation energy is that of the cell with Te on the lowest site found at the interface, less that with it on the lowest found in one side's interior, both in place of Ge or Si. It is negative where the dopant prefers the interface, which reaches from about 4.7 Å under the boundary to 3.7 Å over it. The boundary is the height at which Si₀.₅Ge₀.₅, below, meets PtSi. The energies in sites count from that lowest site at the interface. Every cell is neutral and has one dopant, so in an interior too the dopants form a sheet. Its carriers can pass to the other side, 1 to 2 nm away, so that reference isn't a bulk crystal's at a set Fermi level. The shift is the doped cell's barrier for electrons less the clean cell's, from the electrostatic potential at the deep atoms of each side, so that it includes any band bending in the first 1 to 2 nm. The barrier for holes changes by as much the other way. A barrier lies between the Fermi level and a band edge of bulk Si₀.₅Ge₀.₅, and is negative where the Fermi level is in that band. Te was also tried in place of Pt or as an interstitial, with DFT only where the potential put that near the lowest. Sites that replace different atoms are compared at the chemical potentials that the crystals Si, Ge and PtSi set.", "warnings": ["Some of these results are doubtful; see the notes after them."], "dopant_density_in_1e14_per_cm2": 1.25, "segregation_energy_eV": {"from the interior of Si₀.₅Ge₀.₅": {"r2SCAN": -1.85, "HSE06": -2.03}, "from the interior of PtSi": {"r2SCAN": -2.45, "HSE06": -2.61}}, "electron_barrier_shift_eV": {"r2SCAN": -0.47, "HSE06": -0.69}, "lowest_site_at_the_interface": {"relaxed_in": "r2SCAN", "place": "the first atomic layer of Si₀.₅Ge₀.₅", "sort": "in place of Ge", "height_over_the_boundary_A": -1.0, "neighbours": "2 Si at 2.60 to 2.62 Å, 1 Ge at 2.73 Å and 1 Pt at 2.75 Å", "replaces_atom": 124}, "partition_energy_eV": {"inside PtSi less inside Si₀.₅Ge₀.₅": {"r2SCAN": 0.6, "HSE06": 0.58}}, "barriers_eV": {"r2SCAN": {"clean": {"for electrons": 0.67, "for holes": -0.08}, "doped": {"for electrons": 0.2, "for holes": 0.39}}, "HSE06": {"clean": {"for electrons": 0.99, "for holes": -0.07}, "doped": {"for electrons": 0.3, "for holes": 0.62}}}, "at_a_lower_density_in_r2SCAN": {"dopant_density_in_1e14_per_cm2": 0.63, "segregation_energy_eV": {"from the interior of Si₀.₅Ge₀.₅": -1.84, "from the interior of PtSi": -2.72}, "electron_barrier_shift_eV": -0.08, "neighbours_at_the_interface": "2 Si at 2.60 to 2.61 Å, 1 Pt at 2.73 Å and 1 Ge at 2.73 Å"}, "sites": [{"relaxed_in": "r2SCAN", "place": "the interior of Si₀.₅Ge₀.₅", "sort": "in place of Ge", "height_over_the_boundary_A": -14.0, "neighbours": "2 Si at 2.64 Å and 2 Ge at 2.73 to 2.76 Å", "replaces_atom": 72, "counts_as_the_interface": false, "energy_eV": {"r2SCAN": 1.85, "HSE06": 2.03}, "raises_the_upper_ends_levels_against_the_lowers_by_eV": {"r2SCAN": 0.7}}, {"relaxed_in": "r2SCAN", "place": "the sixth atomic layer of Si₀.₅Ge₀.₅", "sort": "in place of Si", "height_over_the_boundary_A": -8.3, "neighbours": "2 Si at 2.68 Å and 2 Ge at 2.71 to 2.72 Å", "replaces_atom": 59, "counts_as_the_interface": false, "energy_eV": {"r2SCAN": 1.65}, "raises_the_upper_ends_levels_against_the_lowers_by_eV": {"r2SCAN": 0.67}}, {"relaxed_in": "r2SCAN", "place": "the third atomic layer of Si₀.₅Ge₀.₅", "sort": "in place of Si", "height_over_the_boundary_A": -4.2, "neighbours": "1 Si at 2.59 Å and 2 Ge at 2.68 Å", "replaces_atom": 114, "largest_move_of_another_atom_A": 1.1, "counts_as_the_interface": true, "energy_eV": {"r2SCAN": 0.71, "HSE06": 0.74}, "electron_barrier_shift_eV": {"r2SCAN": -0.67, "HSE06": -0.97}}, {"relaxed_in": "r2SCAN", "place": "the first atomic layer of Si₀.₅Ge₀.₅", "sort": "in place of Ge", "height_over_the_boundary_A": -1.0, "neighbours": "2 Si at 2.60 to 2.62 Å, 1 Ge at 2.73 Å and 1 Pt at 2.75 Å", "replaces_atom": 124, "counts_as_the_interface": true, "energy_eV": {"r2SCAN": 0.0, "HSE06": 0.0}, "electron_barrier_shift_eV": {"r2SCAN": -0.47, "HSE06": -0.69}}, {"relaxed_in": "r2SCAN", "place": "the first atomic layer of Si₀.₅Ge₀.₅", "sort": "in place of Si", "height_over_the_boundary_A": -1.0, "neighbours": "1 Si at 2.64 Å, 1 Pt at 2.67 Å and 2 Ge at 2.67 to 2.72 Å", "replaces_atom": 110, "counts_as_the_interface": true, "energy_eV": {"r2SCAN": 0.2}, "electron_barrier_shift_eV": {"r2SCAN": -0.49}}, {"relaxed_in": "r2SCAN", "place": "the first atomic layer of PtSi", "sort": "in place of Si", "height_over_the_boundary_A": 0.8, "neighbours": "3 Si at 2.54 to 2.67 Å and 1 Pt at 2.68 Å", "replaces_atom": 131, "counts_as_the_interface": true, "energy_eV": {"r2SCAN": 0.17}, "electron_barrier_shift_eV": {"r2SCAN": -0.09}}, {"relaxed_in": "r2SCAN", "place": "the second atomic layer of PtSi", "sort": "in place of Si", "height_over_the_boundary_A": 1.0, "neighbours": "2 Si at 2.63 to 2.72 Å, 1 Ge at 2.65 Å and 2 Pt at 2.83 to 3.15 Å", "replaces_atom": 129, "counts_as_the_interface": true, "energy_eV": {"r2SCAN": 0.01, "HSE06": 0.07}, "electron_barrier_shift_eV": {"r2SCAN": -0.04, "HSE06": -0.16}}, {"relaxed_in": "r2SCAN", "place": "the interior of PtSi", "sort": "in place of Si", "height_over_the_boundary_A": 9.5, "neighbours": "6 Pt at 2.65 to 2.85 Å", "replaces_atom": 166, "counts_as_the_interface": false, "energy_eV": {"r2SCAN": 2.54}}, {"relaxed_in": "r2SCAN", "place": "the interior of PtSi", "sort": "in place of Si", "height_over_the_boundary_A": 9.9, "neighbours": "6 Pt at 2.64 to 2.85 Å", "replaces_atom": 164, "counts_as_the_interface": false, "energy_eV": {"r2SCAN": 2.45, "HSE06": 2.61}}], "change_in_an_electrons_potential_energy": {"about": "In r²SCAN, with the dopant on that lowest site: the median over the other atoms in slices of 4 Å, against the deep atoms of Si₀.₅Ge₀.₅.", "height_over_the_boundary_A": [-30, -26, -22, -18, -14, -10, -6, -2, 2, 6, 10, 14, 16], "eV": [0.01, 0.01, 0.0, -0.01, -0.02, -0.05, -0.11, -0.1, 0.4, 0.46, 0.47, 0.47, 0.48]}, "structures": {"about": "Cartesian positions in Å, both relaxed in r²SCAN. The doped one has the lowest site at the interface, and began from PET-MAD's relaxed structure. Atoms count from 1.", "cell": [[0.0, 6.7959, 0.0], [-11.7709, 0.0, 0.0], [0.0, 0.0, 61.7475]], "boundary_z": 38.76, "held_atoms": [1, 2, 3, 4, 13, 14, 15, 16, 25, 26, 27, 28, 37, 38, 39, 40, 41, 42, 176, 177, 178, 179, 180, 181, 182, 206, 207, 208, 209, 210, 211, 212], "clean": ["Si -7.854 4.576 8.062", "Ge -5.893 3.409 8.769", "Ge -5.893 1.084 8.037", "Si -7.854 6.786 8.863", "Si -7.854 0.024 11.219", "Ge -5.892 5.671 11.993", "Ge -5.892 3.356 11.210", "Si -7.854 2.242 12.037", "Si -7.854 2.278 14.404", "Ge -5.892 1.140 15.196", "Ge -5.892 5.618 14.432", "Si -7.854 4.494 15.240", "Si -3.931 4.576 8.062", "Ge -1.969 3.409 8.769", "Ge -1.969 1.083 8.037", "Si -3.931 6.786 8.863", "Si -3.931 0.023 11.219", "Ge -1.969 5.671 11.993", "Ge -1.969 3.355 11.210", "Si -3.930 2.242 12.037", "Si -3.930 2.278 14.404", "Ge -1.968 1.140 15.195", "Ge -1.968 5.618 14.432", "Si -3.930 4.493 15.240", "Si -0.007 4.576 8.062", "Ge -9.816 3.409 8.769", "Ge -9.816 1.084 8.037", "Si -0.007 6.786 8.863", "Si -0.007 0.023 11.219", "Ge -9.816 5.671 11.993", "Ge -9.816 3.356 11.210", "Si -0.007 2.242 12.037", "Si -0.007 2.278 14.404", "Ge -9.816 1.140 15.196", "Ge -9.816 5.619 14.432", "Si -0.007 4.494 15.240", "H -7.854 4.641 6.569", "H -5.893 1.019 6.500", "H -3.931 4.641 6.569", "H -1.969 1.018 6.500", "H -0.007 4.641 6.569", "H -9.816 1.019 6.500", "Si -7.854 4.532 17.609", "Ge -5.892 3.398 18.405", "Ge -5.892 1.085 17.635", "Si -7.854 6.752 18.439", "Si -7.854 -0.005 20.809", "Ge -5.891 5.659 21.606", "Ge -5.892 3.343 20.844", "Si -7.854 2.213 21.645", "Si -7.854 2.254 24.016", "Ge -5.893 1.121 24.814", "Ge -5.891 5.604 24.044", "Si -7.854 4.477 24.842", "Si -7.853 4.523 27.211", "Ge -5.899 3.386 28.009", "Ge -5.894 1.068 27.252", "Si -7.849 6.736 28.068", "Si -7.845 -0.014 30.446", "Ge -5.898 5.631 31.263", "Ge -5.906 3.335 30.444", "Si -7.850 2.208 31.285", "Si -3.930 4.532 17.609", "Ge -1.968 3.398 18.405", "Ge -1.968 1.084 17.634", "Si -3.930 6.751 18.438", "Si -3.929 -0.006 20.808", "Ge -1.968 5.657 21.607", "Ge -1.968 3.342 20.843", "Si -3.930 2.211 21.644", "Si -3.929 2.250 24.014", "Ge -1.968 1.116 24.816", "Ge -1.967 5.600 24.045", "Si -3.930 4.470 24.843", "Si -3.931 4.507 27.212", "Ge -1.967 3.374 28.006", "Ge -1.969 1.056 27.255", "Si -3.938 6.723 28.051", "Si -3.944 6.757 30.421", "Ge -1.980 5.621 31.206", "Ge -1.966 3.311 30.440", "Si -3.949 2.193 31.212", "Si -0.006 4.532 17.608", "Ge -9.816 3.399 18.405", "Ge -9.816 1.085 17.635", "Si -0.007 6.751 18.438", "Si -0.007 -0.006 20.808", "Ge -9.816 5.660 21.607", "Ge -9.816 3.343 20.844", "Si -0.006 2.211 21.646", "Si -0.006 2.249 24.017", "Ge -9.814 1.121 24.821", "Ge -9.816 5.605 24.045", "Si -0.004 4.470 24.844", "Si -0.003 4.507 27.214", "Ge -9.806 3.387 28.016", "Ge -9.813 1.067 27.263", "Si -0.004 6.722 28.055", "Si -0.003 6.757 30.427", "Ge -9.801 5.650 31.246", "Ge -9.798 3.339 30.454", "Si -11.755 2.190 31.221", "Si -7.850 2.257 33.671", "Ge -5.890 1.097 34.445", "Ge -5.905 5.563 33.723", "Si -7.873 4.464 34.576", "Si -7.914 4.539 36.992", "Ge -5.956 3.350 37.745", "Ge -5.921 1.030 36.895", "Si -7.843 6.758 37.891", "Si -3.959 2.225 33.565", "Ge -1.970 1.114 34.252", "Ge -1.990 5.553 33.642", "Si -3.939 4.395 34.492", "Si -3.932 4.398 36.889", "Ge -1.902 3.322 37.628", "Ge -1.961 1.072 36.637", "Si -3.877 6.669 37.469", "Si -11.741 2.234 33.576", "Ge -9.799 1.128 34.488", "Ge -9.799 5.607 33.693", "Si -0.001 4.449 34.399", "Si -0.008 4.486 36.742", "Ge -9.905 3.436 37.810", "Ge -9.781 1.110 36.959", "Si -0.038 6.722 37.483", "Pt -7.755 0.448 40.244", "Pt -10.556 3.574 40.267", "Si -6.250 2.445 39.964", "Si -9.883 1.358 40.743", "Si -0.754 0.326 39.660", "Pt -11.280 6.346 41.619", "Pt -8.204 2.859 41.761", "Pt -7.699 5.222 43.199", "Pt -10.613 1.952 43.205", "Si -7.028 1.000 42.718", "Si -9.966 6.095 43.669", "Si -0.170 3.830 42.171", "Si -9.011 5.330 40.990", "Si -8.962 3.426 44.146", "Si -1.027 2.683 39.804", "Si -4.226 1.508 40.842", "Si -3.055 6.623 39.643", "Pt -5.420 6.186 41.921", "Pt -2.454 2.870 41.784", "Pt -1.792 5.309 43.193", "Pt -4.739 1.972 43.246", "Si -1.153 0.999 42.650", "Si -4.054 6.104 43.799", "Si -5.930 3.814 42.037", "Si -3.398 5.009 41.252", "Si -3.075 3.454 44.205", "Pt -11.274 4.296 44.752", "Pt -8.361 0.800 44.724", "Pt -7.684 3.235 46.229", "Pt -10.638 6.717 46.215", "Si -7.031 5.805 45.659", "Si -9.972 4.111 46.779", "Si -0.159 1.723 45.207", "Pt -11.282 2.304 47.784", "Pt -8.352 5.669 47.686", "Pt -7.688 1.251 49.242", "Pt -10.631 4.773 49.236", "Si -7.029 3.868 48.692", "Si -9.972 2.131 49.801", "Si -0.178 6.551 48.251", "Si -9.008 1.433 47.203", "Pt -11.297 0.341 50.817", "Pt -8.349 3.678 50.706", "Pt -7.732 6.082 52.184", "Pt -10.649 2.753 52.195", "Si -7.046 1.884 51.743", "Si -10.035 0.145 52.968", "Si -0.156 4.613 51.324", "Si -9.042 6.282 50.208", "Pt -11.305 5.133 53.736", "Pt -8.362 1.652 53.694", "Pt -7.699 4.046 55.206", "Pt -10.642 0.730 55.248", "Si -7.050 6.643 54.684", "Si -0.183 2.535 54.258", "Si -9.011 4.249 53.172", "Pt -5.366 4.285 44.810", "Pt -2.452 0.822 44.763", "Pt -1.763 3.233 46.230", "Pt -4.768 6.756 46.216", "Si -1.122 5.810 45.688", "Si -4.068 4.094 46.810", "Si -6.085 1.747 45.236", "Pt -5.401 2.305 47.809", "Pt -2.479 5.678 47.696", "Pt -1.798 1.253 49.238", "Pt -4.749 4.767 49.237", "Si -1.133 3.873 48.690", "Si -4.081 2.125 49.811", "Si -6.065 6.549 48.261", "Si -3.110 1.440 47.202", "Pt -5.411 0.345 50.816", "Pt -2.456 3.672 50.703", "Pt -1.849 6.078 52.180", "Pt -4.766 2.759 52.197", "Si -1.157 1.880 51.747", "Si -4.148 0.144 52.966", "Si -6.045 4.616 51.324", "Si -3.156 6.281 50.203", "Pt -5.419 5.133 53.736", "Pt -2.477 1.652 53.694", "Pt -1.814 4.046 55.206", "Pt -4.756 0.730 55.248", "Si -1.165 6.643 54.684", "Si -6.068 2.535 54.258", "Si -3.125 4.249 53.172"], "doped": ["Si -7.854 4.576 7.936", "Ge -5.893 3.409 8.643", "Ge -5.892 1.084 7.912", "Si -7.854 6.786 8.737", "Si -7.847 0.027 11.093", "Ge -5.884 5.675 11.867", "Ge -5.885 3.360 11.084", "Si -7.845 2.247 11.911", "Si -7.839 2.285 14.278", "Ge -5.876 1.148 15.069", "Ge -5.877 5.626 14.306", "Si -7.838 4.502 15.113", "Si -3.931 4.576 7.936", "Ge -1.969 3.409 8.643", "Ge -1.969 1.083 7.912", "Si -3.931 6.786 8.737", "Si -3.923 0.027 11.093", "Ge -1.960 5.675 11.867", "Ge -1.961 3.359 11.084", "Si -3.922 2.247 11.911", "Si -3.916 2.285 14.277", "Ge -1.953 1.148 15.069", "Ge -1.953 5.626 14.305", "Si -3.914 4.502 15.113", "Si -0.007 4.576 7.936", "Ge -9.816 3.409 8.643", "Ge -9.816 1.084 7.912", "Si -0.007 6.786 8.737", "Si 0.001 0.027 11.093", "Ge -9.808 5.675 11.867", "Ge -9.808 3.360 11.084", "Si 0.002 2.247 11.911", "Si 0.008 2.285 14.277", "Ge -9.800 1.148 15.069", "Ge -9.801 5.626 14.306", "Si 0.009 4.502 15.113", "H -7.854 4.641 6.443", "H -5.893 1.019 6.374", "H -3.931 4.641 6.443", "H -1.969 1.018 6.374", "H -0.007 4.641 6.443", "H -9.816 1.019 6.374", "Si -7.832 4.543 17.482", "Ge -5.869 3.410 18.278", "Ge -5.869 1.096 17.508", "Si -7.830 6.764 18.311", "Si -7.824 0.010 20.681", "Ge -5.861 5.674 21.478", "Ge -5.862 3.357 20.716", "Si -7.823 2.228 21.517", "Si -7.818 2.271 23.888", "Ge -5.855 1.139 24.684", "Ge -5.854 5.621 23.915", "Si -7.816 4.495 24.714", "Si -7.809 4.541 27.083", "Ge -5.854 3.406 27.879", "Ge -5.849 1.088 27.122", "Si -7.803 6.756 27.937", "Si -7.791 0.006 30.315", "Ge -5.837 5.656 31.123", "Ge -5.851 3.356 30.313", "Si -7.794 2.229 31.154", "Si -3.908 4.543 17.481", "Ge -1.945 3.410 18.277", "Ge -1.946 1.096 17.507", "Si -3.906 6.763 18.311", "Si -3.900 0.009 20.680", "Ge -1.937 5.672 21.479", "Ge -1.937 3.357 20.716", "Si -3.899 2.227 21.515", "Si -3.892 2.267 23.885", "Ge -1.930 1.135 24.686", "Ge -1.930 5.618 23.917", "Si -3.892 4.488 24.714", "Si -3.887 4.528 27.082", "Ge -1.923 3.395 27.877", "Ge -1.924 1.078 27.124", "Si -3.890 6.745 27.918", "Si -3.889 6.784 30.286", "Ge -1.931 5.644 31.079", "Ge -1.918 3.334 30.311", "Si -3.897 2.215 31.089", "Si 0.016 4.543 17.481", "Ge -9.793 3.411 18.278", "Ge -9.793 1.096 17.509", "Si 0.017 6.763 18.311", "Si 0.023 0.009 20.681", "Ge -9.785 5.675 21.479", "Ge -9.786 3.358 20.716", "Si 0.025 2.227 21.518", "Si 0.032 2.267 23.889", "Ge -9.776 1.139 24.692", "Ge -9.779 5.622 23.917", "Si 0.034 4.488 24.717", "Si 0.041 4.528 27.087", "Ge -9.762 3.406 27.887", "Ge -9.768 1.085 27.134", "Si 0.040 6.743 27.927", "Si 0.045 6.779 30.299", "Ge -9.750 5.667 31.105", "Ge -9.748 3.354 30.325", "Si -11.708 2.214 31.094", "Si -7.772 2.274 33.538", "Ge -5.822 1.120 34.345", "Ge -5.819 5.601 33.578", "Si -7.786 4.496 34.405", "Si -7.664 4.656 36.796", "Ge -5.857 3.342 37.726", "Ge -5.843 1.054 36.795", "Si -7.731 6.801 37.875", "Si -3.904 2.251 33.443", "Ge -1.926 1.137 34.159", "Ge -1.948 5.584 33.516", "Si -3.881 4.413 34.386", "Si -3.877 4.424 36.783", "Ge -1.880 3.322 37.600", "Ge -1.934 1.097 36.544", "Si -3.819 6.678 37.418", "Si -11.708 2.252 33.450", "Ge -9.745 1.156 34.314", "Ge -9.736 5.623 33.553", "Si 0.050 4.476 34.253", "Si -0.102 4.576 36.585", "Te -9.812 3.468 37.709", "Ge -9.698 0.912 36.757", "Si -0.032 6.768 37.450", "Pt -7.769 0.478 40.191", "Pt -10.629 3.650 40.328", "Si -6.243 2.444 39.966", "Si -9.920 1.374 40.765", "Si -0.732 0.336 39.643", "Pt -11.290 6.371 41.602", "Pt -8.250 2.853 41.740", "Pt -7.701 5.189 43.225", "Pt -10.648 1.874 43.296", "Si -7.060 0.985 42.694", "Si -9.970 6.086 43.660", "Si -0.185 3.752 42.235", "Si -9.007 5.377 41.077", "Si -8.979 3.382 44.139", "Si -1.037 2.690 39.806", "Si -4.229 1.457 40.820", "Si -3.027 6.601 39.609", "Pt -5.440 6.179 41.904", "Pt -2.469 2.838 41.748", "Pt -1.810 5.298 43.154", "Pt -4.755 1.953 43.233", "Si -1.191 0.978 42.667", "Si -4.069 6.108 43.783", "Si -5.950 3.804 42.025", "Si -3.413 4.994 41.224", "Si -3.100 3.450 44.182", "Pt -11.286 4.303 44.708", "Pt -8.368 0.788 44.728", "Pt -7.690 3.236 46.205", "Pt -10.645 6.693 46.246", "Si -7.038 5.802 45.686", "Si -9.983 4.123 46.758", "Si -0.207 1.691 45.268", "Pt -11.298 2.326 47.757", "Pt -8.358 5.643 47.712", "Pt -7.694 1.266 49.213", "Pt -10.635 4.753 49.267", "Si -7.029 3.856 48.700", "Si -9.979 2.139 49.784", "Si -0.181 6.535 48.269", "Si -9.019 1.438 47.190", "Pt -11.301 0.347 50.795", "Pt -8.348 3.667 50.716", "Pt -7.736 6.085 52.182", "Pt -10.648 2.745 52.198", "Si -7.049 1.877 51.744", "Si -10.038 0.150 52.962", "Si -0.160 4.608 51.340", "Si -9.041 6.290 50.205", "Pt -11.305 5.133 53.736", "Pt -8.362 1.652 53.694", "Pt -7.699 4.046 55.206", "Pt -10.642 0.730 55.248", "Si -7.050 6.643 54.684", "Si -0.183 2.535 54.258", "Si -9.011 4.249 53.172", "Pt -5.384 4.287 44.782", "Pt -2.484 0.815 44.784", "Pt -1.784 3.262 46.208", "Pt -4.778 6.731 46.243", "Si -1.138 5.800 45.680", "Si -4.091 4.112 46.795", "Si -6.089 1.726 45.232", "Pt -5.407 2.311 47.779", "Pt -2.480 5.660 47.711", "Pt -1.804 1.259 49.213", "Pt -4.750 4.755 49.254", "Si -1.138 3.869 48.706", "Si -4.090 2.135 49.797", "Si -6.074 6.537 48.282", "Si -3.125 1.450 47.196", "Pt -5.419 0.355 50.801", "Pt -2.458 3.662 50.718", "Pt -1.851 6.083 52.170", "Pt -4.770 2.753 52.198", "Si -1.156 1.873 51.747", "Si -4.154 0.148 52.962", "Si -6.048 4.616 51.335", "Si -3.161 6.287 50.198", "Pt -5.419 5.133 53.736", "Pt -2.477 1.652 53.694", "Pt -1.814 4.046 55.206", "Pt -4.756 0.730 55.248", "Si -1.165 6.643 54.684", "Si -6.068 2.535 54.258", "Si -3.125 4.249 53.172"]}, "notes_on_the_results": {"warnings": ["In r²SCAN a site in the second atomic layer of PtSi is only 0.01 eV over the interface's lowest and gives a shift of −0.04 eV, so the shift hangs on which is taken.", "In r²SCAN the Fermi level of the clean cell lies at or past a band edge of Si₀.₅Ge₀.₅. Carriers then limit the shift, which depends on the method's gap and the slab's thickness.", "In HSE06 the Fermi level of the clean cell lies at or past a band edge of Si₀.₅Ge₀.₅. Carriers then limit the shift, which depends on the method's gap and the slab's thickness.", "In r²SCAN a site about halfway to the interior of Si₀.₅Ge₀.₅ differs from the like site there by −0.20 eV, so that reference depends on its depth or its neighbours.", "In r²SCAN the segregation energy from PtSi changes by −0.27 eV at the lower density, so the main value isn't a lone dopant's."]}, "run_times": ["r²SCAN relaxation in our DFT code, 38 runs (212 to 213 atoms): 445 to 1,191 s each on 16 vCPUs (AMD EPYC).", "search of the dopant's sites with the learned potential PET-MAD (212 atoms): 1,844 s on 16 vCPUs (AMD EPYC).", "r²SCAN single point in our DFT code, 17 runs (2 to 212 atoms): 5 to 560 s each on 16 vCPUs (AMD EPYC, Intel Xeon).", "r²SCAN single point in our DFT code, 11 runs (212 atoms): 333 to 1,598 s each on 32 vCPUs (AMD EPYC).", "run in our DFT code that needed a larger machine (212 atoms): 521 s on 16 vCPUs (AMD EPYC).", "HSE06 single point in our DFT code, 6 runs (212 atoms): 365 to 753 s each on 60 vCPUs (Intel Xeon).", "HSE06 single point in our DFT code, 2 runs (2 atoms): 6 to 7 s each on 16 vCPUs (AMD EPYC).", "HSE06 single point in our DFT code, 6 runs (212 atoms): 140 to 176 s each on 32 vCPUs (AMD EPYC).", "r²SCAN relaxation in our DFT code, 4 runs (424 atoms): 527 to 778 s each on 32 vCPUs (AMD EPYC).", "r²SCAN single point in our DFT code, 4 runs (424 atoms): 284 to 605 s each on 60 vCPUs (AMD EPYC, Intel Xeon).", "r²SCAN band edges of a bulk crystal in our DFT code, 2 runs (4 atoms): 8 to 9 s each on 16 vCPUs (AMD EPYC).", "HSE06 band edges of a bulk crystal in our DFT code (4 atoms): 20 s on 16 vCPUs (AMD EPYC)."]}